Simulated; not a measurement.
{"formula": "BaIr2GaAs", "space_group": "I4mm", "property": "electric field gradients and quadrupole couplings", "method": {"name": "r²SCAN", "program": "dft", "known_error": "These runs use's own PAW data, which differ from the ground state's."}, "notes": ["The gradients are for atoms at rest. Vzz is the tensor's principal value of largest size. A coupling is the size of eQVzz/h, for the isotope's tabulated quadrupole moment Q (Stone, IAEA, INDC(NDS)-0833, 2021).", "Spin–orbit coupling is left out, which can move the gradients at and beside Ir. In our tests it moved some heavy elements' by next to nothing, and Bi's in Bi₂Se₃ by over half."], "caution": "Some of these results are doubtful; see the notes after them.", "structure": {"cell": {"a": 4.199, "c": 12.071}, "sites": [["Ba", "2a", 0, 0, 0], ["Ir", "4b", 0, 0.5, 0.241], ["Ga", "2a", 0, 0, 0.3492], ["As", "2a", 0, 0, 0.6393]], "relaxed_in": "r²SCAN", "starting_structure": "a calculated one from the Open Quantum Materials Database"}, "values": {"sites": {"Ba": {"Vzz_1e21_V_per_m2": -13.5, "asymmetry": 0.0, "isotope": "137Ba", "quadrupole_coupling_size_MHz": 76.8, "highest_NQR_line_MHz": 38.4}, "Ir": {"Vzz_1e21_V_per_m2": 8.53, "asymmetry": 0.12, "Vzz_axis": "along c", "isotope": "191Ir", "quadrupole_coupling_size_MHz": 168, "highest_NQR_line_MHz": 84.4}, "Ga": {"Vzz_1e21_V_per_m2": 5.77, "asymmetry": 0.0, "isotope": "69Ga", "quadrupole_coupling_size_MHz": 23.9, "highest_NQR_line_MHz": 11.9}, "As": {"Vzz_1e21_V_per_m2": -0.68, "asymmetry": 0.0, "isotope": "75As", "quadrupole_coupling_size_MHz": 5.1, "highest_NQR_line_MHz": 2.55}}}, "ground_state": {"method": "r²SCAN", "program": "dft", "energy_above_hull_meV_per_atom": 14, "magnetic_order": "none"}, "notes_on_the_results": {"notes": ["By Löwdin's projections in the DFT code, Ir's d orbitals hold 8.10 electrons, and dxy + dx²−y² − (dxz + dyz)/2 − dz² is −0.22, with z along the axis of Vzz. These counts move charge from anions to cations, so they compare only between sites with like neighbours, and to about 0.03 electron. A positive imbalance makes Vzz more positive, but uneven p orbitals, which aren't counted, often outweigh it.", "The gradient at Ir is less sure than the known error says.", "At Ba, Ga and As, a coarser mesh of k-points may change the gradient by up to a quarter, or by 0.04 × 10²¹ V/m² where it is small."]}, "run_times": {"this_property": ["r²SCAN single point with electric field gradients (5 atoms, 4,000 k-points): 1.7 min on 4 vCPUs (Intel Xeon).", "r²SCAN single point with electric field gradients on a coarser k-mesh as a check (5 atoms, 1,728 k-points): 17 s on 4 vCPUs (Intel Xeon).", "r²SCAN single point (5 atoms, 800 k-points): 21 s on 4 vCPUs (AMD EPYC).", "Together these used 9.5 vCPU-minutes."]}}